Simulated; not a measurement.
{"formula": "SrCuAs", "space_group": "P6_3/mmc", "property": "point defect", "of": {"defect": "Se on As's site"}, "method": {"name": "r²SCAN supercell at one k-point, searched from several starting structures in PBEsol, corrected for its size, and set against HSE06's band edges", "program": "VASP 6.6.1, with our DFT code for the band edges and the permittivity, and pydefect 0.10.1 for the correction", "known_error": "Twenty donors' levels were 0.15 eV from measured ones on average, but the seven deeper than 0.1 eV were 0.4 off and the worst 1.4; formation energies were 0.5 eV off for Schottky and Frenkel pairs, nearly all in halides, and a like calculation of neutral oxygen vacancies was 0.8 eV off."}, "notes": ["Charges from +1 to −1 were calculated, in a supercell of 48 atoms whose images lie 11.2 Å apart. There, at one mean-value k-point, away from Γ, VASP relaxed ten defect structures with PBEsol, and then, with r²SCAN, the best at each charge that the defect held. A relaxation stops, often at its first step in the second functional, once it is predicted to gain under 4 meV more in the first or 8 meV in the second, and that gain is counted. One that runs out of steps may have up to 50 meV left. The size correction (after Kumagai and Oba) uses a static permittivity of 16.5 to 19.2 by axis.", "Only the nearest neighbours are listed, so longer bonds may be left out."], "caution": "Some of these results are doubtful; see the notes after them.", "values": {"host_band_gap_eV": 0.54, "stable_charges": [1, 0], "transition_levels": [{"charges": "+1/0", "above_valence_band_eV": 0.51, "below_conduction_band_eV": 0.03, "kind": "shallow donor"}], "formation_energy_with_fermi_level_at_valence_band_top_eV": {"+1": 1.47, "0": 1.98}, "formation_energy_with_fermi_level_in_mid_gap_eV": 1.74, "growth_for_these_energies": {"favours_the_defect": "most", "chemical_potentials_from_elements_at_0_K_eV": {"Se": -2.13, "As": -0.21}, "in_equilibrium_with": ["elemental Cu", "solid SrSe from the Materials Project"]}}, "structure": {"cell": {"a": 4.248, "c": 8.566}, "sites": [["Sr", "2a", 0, 0, 0], ["Cu", "2c", "1/3", "2/3", 0.25], ["As", "2d", "1/3", "2/3", 0.75]], "relaxed_in": "r²SCAN", "starting_structure": "a calculated one from the Materials Project"}, "ground_state": {"method": "r²SCAN", "program": "our DFT code", "energy_above_hull_meV_per_atom": 0, "magnetic_order": "none"}, "notes_on_the_results": {"notes": ["Aligned by the mean electrostatic potential, HSE06's valence-band top lies 0.31 eV below r²SCAN's, and its conduction-band bottom 0.13 eV above r²SCAN's, whose gap is 0.10 eV with the supercell's settings. Unless it is said below, a deep level stays put while those edges move, so its depth changes by that edge's shift.", "The level (+1/0) is shallow: no deeper state of its electron was found by a search that began in PBEsol, and a hydrogen-like model with a calculated band mass of 0.68 free-electron masses binds it by roughly 0.028 eV.", "At a charge of +1, it has 3 Cu at 2.55 Å and 6 Sr at 3.29 Å, where As had 3 Cu at 2.45 Å and 6 Sr at 3.26 Å.", "At a charge of −1 the extra electrons spread widely from each of the search's usual starting structures that settled in PBEsol, whose conduction band lies too low. So four distorted starting structures were relaxed again at a k-point where that band lies 0.17 eV higher. None gave a settled structure with those electrons localised in the gap. A DX centre isn't ruled out.", "The remaining notes are on the crystal's structure and ground state.", "In r²SCAN, a gap as narrow as this crystal's is often half the real one, or less."]}, "run_times": {"this_property": ["Our DFT code, r²SCAN single point (6 atoms, 81 k-points): 6 s on 4 vCPUs (AMD EPYC).", "Our DFT code, HSE06 single point with band energies, 2 runs (6 atoms, 196 k-points): 44 s (bands at 3 k-points) and 57 s (bands at 1 k-point) on 16 vCPUs (AMD EPYC).", "Our DFT code, r²SCAN single point with band energies (6 atoms, 196 k-points, bands at 4 k-points): 8 s on 4 vCPUs (AMD EPYC).", "Our DFT code, r²SCAN DFPT Γ-point phonons, permittivity and Born charges with their ground state (6 atoms, 405 k-points, further k-points of its own for the field's response): 66 s on 16 vCPUs (AMD EPYC).", "pydefect, finite-size charge corrections, 9 runs: 2 s each on 4 vCPUs, summing to 18 s.", "Its runs, timed or not, include those on the perfect crystal, and any on an element, but not those behind its hull of competing phases."]}}